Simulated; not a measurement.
{"formula": "C14H32B2MnO18", "space_group": "P-1", "property": "effective masses", "method": {"name": "r²SCAN+rVV10 without spin–orbit coupling or phonons, as the bare bands' conductivity masses, averaged over each edge's carriers at 300 K", "program": "The DFT code and BoltzTraP2 26.3.1"}, "notes": ["A carrier's mass is the harmonic mean over directions.", "The distance to the next band is the least at one k-point, among the states within 0.1 eV of the edge.", "A density-of-states mass is that of one band with both spins which would hold as many carriers.", "The moments are held in their order, which a real crystal may have lost at 300 K. Another order, even of nearly the same energy, can halve or double a heavy mass.", "Values are capped at 50 mₑ. A heavier mass is only rough, and the interpolation's noise can make it far too light.", "Coordinates of k are in the reciprocal axes of the conventional cell.", "The remaining notes are on the crystal's structure and ground state.", "Without a U, the gap in r²SCAN+rVV10 of a compound with moments on an open d shell can be several times too narrow.", "r²SCAN+rVV10 can choose the wrong magnetic order, or give one to a crystal that really has none."], "caution": "Some of these results are doubtful; see the notes after them.", "values": {"electron_mass_mₑ": 3.3, "electron_masses_by_direction_mₑ": {"along c": 1.2, "at 6° from a": 13, "at 5° from the normal to the ac plane": 45}, "electron_density_of_states_mass_mₑ": 6.1, "effective_density_of_conduction_states_at_300_K_per_cm3": 3.8e+20, "conduction_bottom_at": "Γ", "distance_to_the_next_conduction_band_of_its_spin_eV": 0.08, "distance_to_the_conduction_bottom_of_the_other_spin_eV": 0.0, "hole_mass_mₑ": "over 50", "hole_masses_by_direction_mₑ": {"at 4° from b": 29, "at 6° from the normal to the bc plane": "over 50", "normal to the ab plane": "over 50"}, "hole_density_of_states_mass_mₑ": 11, "effective_density_of_valence_states_at_300_K_per_cm3": 8.8e+20, "valence_top_at": "zone-boundary point k = (0.5, −0.5, 0)", "distance_to_the_next_valence_band_of_its_spin_eV": 0.3, "distance_to_the_valence_top_of_the_other_spin_eV": 1.8}, "structure": {"cell": {"a": 6.556, "b": 9.564, "c": 9.76, "alpha": 98.44, "beta": 92.1, "gamma": 107.3}, "sites": [["Mn", "1a", 0, 0, 0], ["H", "2i", 0.007, 0.8933, 0.3698], ["H", "2i", 0.0736, 0.2867, 0.9565], ["H", "2i", 0.1745, 0.7849, 0.0578], ["H", "2i", 0.1803, 0.2247, 0.2488], ["H", "2i", 0.184, 0.0641, 0.2718], ["H", "2i", 0.1895, 0.3273, 0.5178], ["H", "2i", 0.2114, 0.839, 0.3604], ["H", "2i", 0.2065, 0.3307, 0.7714], ["H", "2i", 0.2354, 0.4395, 0.1857], ["H", "2i", 0.239, 0.0234, 0.5495], ["H", "2i", 0.2842, 0.0464, 0.8084], ["H", "2i", 0.3422, 0.6831, 0.2186], ["H", "2i", 0.3951, 0.1711, 0.6355], ["H", "2i", 0.3636, 0.8027, 0.5875], ["H", "2i", 0.3743, 0.8058, 0.8394], ["H", "2i", 0.4202, 0.1378, 0.943], ["B", "2i", 0.2762, 0.56, 0.3722], ["C", "2i", 0.23, 0.4324, 0.5884], ["C", "2i", 0.2381, 0.4336, 0.7305], ["C", "2i", 0.2764, 0.5645, 0.5332], ["C", "2i", 0.2915, 0.5682, 0.8224], ["C", "2i", 0.3033, 0.5689, 0.975], ["C", "2i", 0.3278, 0.6982, 0.6266], ["C", "2i", 0.3348, 0.7008, 0.7694], ["O", "2i", 0.041, 0.8093, 0.0701], ["O", "2i", 0.1497, 0.1215, 0.2045], ["O", "2i", 0.1636, 0.9258, 0.388], ["O", "2i", 0.2235, 0.4277, 0.2852], ["O", "2i", 0.2475, 0.4475, 0.0202], ["O", "2i", 0.2623, 0.0917, 0.639], ["O", "2i", 0.3067, 0.045, 0.9081], ["O", "2i", 0.3346, 0.6933, 0.3222], ["O", "2i", 0.3682, 0.6934, 0.0564]], "relaxed_in": "r²SCAN+rVV10", "starting_structure": "a measured one from the Crystallography Open Database"}, "ground_state": {"method": "r²SCAN+rVV10", "program": "dft", "energy_above_hull_meV_per_atom": 99, "magnetic_order": "ferromagnetic", "kind_of_order_is_decided_in_this_method": false}, "notes_on_the_results": {"notes": ["Holes, whose edge lies at the zone-boundary point k = (0.5, −0.5, 0): 29.1 mₑ at 4° from b, 370 at 6° from the normal to the bc plane and 9000 normal to the ab plane, with a harmonic mean of 81. Their density-of-states mass, that of one band with both spins which would hold as many carriers as all their valleys do, is 10.7 mₑ. At the edge's own wavevector, the next band of its spin lies 0.34 eV lower. Among the states within 0.1 eV of the edge, that vertical distance falls to about 0.30 eV. The other spin's edge lies about 1.80 eV lower.", "HSE06 puts the valence top at zone-boundary point k = (0.5, −0.5, 0.5), so the holes' masses may differ from these.", "The gap of these bands, 1.71 eV, is well under HSE06's, 3.50, so their edges may be other states than the real ones, or have other shapes.", "The remaining notes are on the crystal's structure and ground state.", "Its volume ends 6% smaller than in the measured structure from which it began. The calculation leaves out thermal and zero-point expansion.", "The magnetic order is undecided, since the lowest states are too close to rank with confidence."], "on_the_method": {"known_error": "We have no test on magnets or on crystals of molecules or on bands as narrow as its electrons' and holes', whose masses depend strongly on the functional, and whose real carriers often hop as small polarons."}}, "run_times": {"this_property": ["r²SCAN+rVV10 single point with band energies, 6 runs (67 atoms, 72 k-points, spin-polarised): from 47 s (bands at 2 k-points) to 3.6 min (bands at 265 k-points) on 16 vCPUs, summing to 13 min.", "BoltzTraP2, band interpolation and Boltzmann transport (67 atoms, 6 bands, 584 irreducible k-points): 5 s on 4 vCPUs (AMD EPYC).", "Together these used 3.5 vCPU-hours."]}}